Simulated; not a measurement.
{"formula": "Np2O2Cl5", "space_group": "C2/m", "property": "orbital make-up of the electronic states", "method": {"name": "r²SCAN+U (U = 1 eV on Np), with Löwdin's projections of the states", "program": "dft", "known_error": "We haven't tested it with a U on an f shell, and without a U another choice of orbitals often changes a share by 10 to 60% of itself, and typically moves a centre by 0.1 eV, or by 0.3 for an early metal's d and 0.7 for a metal's p."}, "notes": ["The DFT code projects the states on free atoms' orbitals, made orthogonal by Löwdin's method, and our own script averages over energy, so counts and shares are approximate.", "A shell's centre is the mean energy of the middle 80% of its filled states, over all its element's atoms, and its marks are the means around their 10% and 90% points. Its count includes its share of the bonds, so a formally empty shell has one too.", "What a shell has below the lowest energy that is counted, as in the 2s bands of N, O and F, is left out, so its count can be short.", "Energies are from the Fermi level, and states are counted down to −12 eV. A shell may have gaps between its marks, so its centre is a mean and needn't be a level. Weight in a distant band can pull a mark far out, and the centre too.", "The U lowers the filled states of the shell that it acts on and raises the empty ones, so these figures depend on its size.", "In reality the 5f states of Np are much changed by spin–orbit coupling and by correlation, which are left out, so their figures are only a rough guide.", "Densities of states are of both spins, and are converged to about 5%, except beside narrow peaks and in dips. Those at the Fermi level are averaged over about 0.1 eV, so beside a steep edge they take in its tail.", "The rest of the states lies in shells that aren't named, such as most elements' outer s, or in no orbital, as between the atoms. Most metals' empty p shells aren't projected on, so their neighbours' counts and shares take in part of that weight.", "The d shell of Np is wide enough to take in part of the neighbours' states, so its weight in the filled states and at the Fermi level can be too high.", "The remaining notes are on the crystal's structure and ground state.", "The ground state's moments on neptunium are the spins alone, without the orbital moments that spin–orbit coupling brings. The real moments on neptunium, and their order, may be quite different, or they may vanish.", "r²SCAN+U can choose the wrong magnetic order, or give one to a crystal that really has none."], "caution": "The crystal's structure or ground state is in some doubt; see the notes after the results.", "values": {"filled_shells": {"Np 6d": {"electrons_per_atom": 1.5, "centre_eV": -3.72, "lower_mark_eV": -4.9, "upper_mark_eV": -2.0}, "Np 5f": {"electrons_per_atom": 3.7, "centre_eV": -1.97, "lower_mark_eV": -3.7, "upper_mark_eV": -0.7}, "O 2p": {"electrons_per_atom": 4.4, "centre_eV": -3.89, "lower_mark_eV": -5.2, "upper_mark_eV": -2.5}, "Cl 3p": {"electrons_per_atom": 5.3, "centre_eV": -2.3, "lower_mark_eV": -3.8, "upper_mark_eV": -1.2}}, "states_at_the_fermi_level_per_eV_per_atom": 0.1, "mean_states_per_eV_per_atom_in_ranges_from_the_fermi_level": {"−1.5 to 0 eV": 0.64, "−0.3 to 0 eV": 0.12, "0 to 0.3 eV": 0.1, "0 to 1.5 eV": 0.29}, "shares_at_the_fermi_level_percent": {"Np 5f": 70, "Cl 3p": 13, "O 2p": 12, "Np 6d": 4, "the rest": 2}, "states_at_the_fermi_level_per_eV_per_atom_of_its_element": {"Np 6d": 0.017, "Np 5f": 0.33, "O 2p": 0.058, "Cl 3p": 0.024}}, "structure": {"cell": {"a": 13.839, "b": 8.465, "c": 4.086, "beta": 93.12}, "sites": [["Np", "4i", 0.1997, 0, 0.0156], ["O", "4i", 0.2004, 0, 0.5131], ["Cl", "2a", 0, 0, 0], ["Cl", "8j", 0.14, 0.3097, 0.9557]], "relaxed_in": "r²SCAN+U (U = 1 eV on Np)", "starting_structure": "a calculated one, made by putting other elements into a structure from the Materials Project or the Crystallography Open Database and relaxing it with the learned potential PET-OMat"}, "ground_state": {"method": "r²SCAN+U", "program": "dft", "energy_above_hull_meV_per_atom": 17, "magnetic_order": "ferromagnetic", "kind_of_order_is_decided_in_this_method": false}, "notes_on_the_results": {"notes": ["Within 1.5 eV of the Fermi level the density of states, per eV and atom and averaged over about 0.1 eV, is highest (1.62) at −1.15 eV. It stays above half of that from −2.23 to −0.98 eV, which reaches beyond those 1.5 eV. Within 1.5 eV of the Fermi level it is lowest (0.10) at +0.15 eV.", "The remaining notes are on the crystal's structure and ground state.", "The crystal's relaxation began in space group Cmmm with 9 atoms in the primitive cell, and didn't keep that symmetry.", "The magnetic order is undecided, since the lowest states are too close to rank with confidence.", "The electrons with a U may settle in several states, and this is the lowest that a search found in this cell. An order of f orbitals can distort a crystal far more here than it really does.", "The crystal comes out as a metal with its U, which suits insulators: a U favours moments, and an order of charges or orbitals that would open a gap can be missed."]}, "run_times": {"this_property": ["r²SCAN+U single point with density of states (9 atoms, 225 k-points, 1,296-point k-mesh for the density of states, spin-polarised): 88 s on 16 vCPUs (Intel Xeon)."]}}